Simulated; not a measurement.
{"formula": "C22H13BrO3", "space_group": "P-1", "property": "orbital make-up of the electronic states", "method": {"name": "r²SCAN+rVV10, with Löwdin's projections of the states", "program": "our DFT code", "known_error": "In our tests on 61 crystals, our DFT code and VASP agreed within 0.05 eV on a centre and 1 point on a share nine times in ten, but another choice of orbitals often changes a share by 10 to 60% of itself, and typically moves a centre by 0.1 eV, or by 0.3 for an early metal's d and 0.7 for a metal's p."}, "notes": ["Our DFT code projects the states on free atoms' orbitals, made orthogonal by Löwdin's method, and our own script averages over energy, so counts and shares are approximate.", "A shell's centre is the mean energy of the middle 80% of its filled states, over all its element's atoms, and its marks are the means around their 10% and 90% points. Its count includes its share of the bonds, so a formally empty shell has one too.", "What a shell has below the lowest energy that is counted, as in the 2s bands of N, O and F, is left out, so its count can be short.", "Energies are from the valence-band top, and states are counted down to −12 eV. A shell may have gaps between its marks, so its centre is a mean and needn't be a level. Weight in a distant band can pull a mark far out, and the centre too.", "The shares of the highest filled and the lowest empty state are means over any states that are degenerate with them. Those within 0.3 eV can differ, since a flatter band nearby can outweigh that state.", "The rest of the states lies in shells that aren't named, such as most elements' outer s, or in no orbital, as between the atoms.", "These states are calculated without spin–orbit coupling, which would split Br 4p."], "caution": "The crystal's structure or ground state is in some doubt; see the notes after the results.", "values": {"filled_shells": {"C 2p": {"electrons_per_atom": 2.7, "centre_eV": -4.89, "lower_mark_eV": -9.4, "upper_mark_eV": -1.1}, "H 1s": {"electrons_per_atom": 0.7, "centre_eV": -5.4, "lower_mark_eV": -9.5, "upper_mark_eV": -3.0}, "O 2p": {"electrons_per_atom": 4.6, "centre_eV": -3.44, "lower_mark_eV": -6.7, "upper_mark_eV": -0.6}, "Br 4p": {"electrons_per_atom": 5.0, "centre_eV": -2.31, "lower_mark_eV": -5.5, "upper_mark_eV": -0.8}}, "shares_within_0.3_eV_of_the_valence_band_top_percent": {"C 2p": 65, "O 2p": 17, "Br 4p": 14, "H 1s": 2, "the rest": 2}, "shares_within_0.3_eV_of_the_conduction_band_bottom_percent": {"C 2p": 73, "O 2p": 22, "H 1s": 1, "Br 4p": 1, "the rest": 3}, "shares_of_the_highest_filled_state_percent": {"C 2p": 65, "O 2p": 22, "Br 4p": 9, "H 1s": 1, "the rest": 2}, "shares_of_the_lowest_empty_state_percent": {"C 2p": 74, "O 2p": 22, "H 1s": 1, "the rest": 3}}, "structure": {"cell": {"a": 6.825, "b": 10.139, "c": 12.382, "alpha": 75.17, "beta": 76.63, "gamma": 79.74}, "sites": [["C", "2i", 0.0317, 0.2475, 0.453], ["C", "2i", 0.0545, 0.6831, 0.4609], ["C", "2i", 0.0763, 0.8418, 0.5719], ["C", "2i", 0.1816, 0.7556, 0.0382], ["C", "2i", 0.1844, 0.8526, 0.0984], ["C", "2i", 0.2281, 0.79, 0.9195], ["C", "2i", 0.2365, 0.0803, 0.1129], ["C", "2i", 0.235, 0.9834, 0.0416], ["C", "2i", 0.2488, 0.7029, 0.398], ["C", "2i", 0.2698, 0.2203, 0.0517], ["C", "2i", 0.2689, 0.8637, 0.5089], ["C", "2i", 0.2751, 0.9201, 0.8618], ["C", "2i", 0.2801, 0.0193, 0.9215], ["C", "2i", 0.3123, 0.4706, 0.6594], ["C", "2i", 0.3178, 0.2556, 0.9369], ["C", "2i", 0.3272, 0.1583, 0.8671], ["C", "2i", 0.3413, 0.6223, 0.3106], ["C", "2i", 0.3558, 0.7958, 0.4214], ["C", "2i", 0.3691, 0.3914, 0.8636], ["C", "2i", 0.3929, 0.2209, 0.7557], ["C", "2i", 0.4334, 0.3664, 0.7424], ["C", "2i", 0.4471, 0.1683, 0.6509], ["H", "2i", 0.0261, 0.3881, 0.5584], ["H", "2i", 0.0075, 0.8953, 0.6395], ["H", "2i", 0.1422, 0.6542, 0.083], ["H", "2i", 0.1432, 0.8315, 0.1905], ["H", "2i", 0.1831, 0.2628, 0.4046], ["H", "2i", 0.1498, 0.4667, 0.6914], ["H", "2i", 0.2249, 0.7153, 0.8713], ["H", "2i", 0.2355, 0.4691, 0.8702], ["H", "2i", 0.3042, 0.9462, 0.7699], ["H", "2i", 0.3507, 0.9367, 0.5251], ["H", "2i", 0.3513, 0.4487, 0.5745], ["H", "2i", 0.3446, 0.5746, 0.652], ["H", "2i", 0.4876, 0.4286, 0.8896], ["O", "2i", 0.2128, 0.0432, 0.2171], ["O", "2i", 0.2487, 0.5453, 0.2862], ["O", "2i", 0.3403, 0.1019, 0.624], ["Br", "2i", 0.2508, 0.3499, 0.1402]], "relaxed_in": "r²SCAN+rVV10", "starting_structure": "a measured one from the Crystallography Open Database"}, "ground_state": {"method": "r²SCAN+rVV10", "program": "our DFT code", "energy_above_hull_meV_per_atom": 238, "magnetic_order": "none"}, "notes_on_the_results": {"notes": ["The remaining notes are on the crystal's structure and ground state.", "In our tests on crystals of molecules, so narrow a gap in r²SCAN+rVV10 was typically 25 to 40% narrower than HSE06's, which may itself be too narrow."]}, "run_times": {"this_property": ["Our DFT code, r²SCAN+rVV10 single point with density of states (78 atoms, 36 k-points, 270-point k-mesh for the density of states): 4.9 min on 16 vCPUs (Intel Xeon)."]}}